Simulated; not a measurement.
{"formula": "NaCuS4O14", "space_group": "P2_1/c", "property": "relaxed structure and formation energy", "method": {"name": "r²SCAN", "program": "dft", "known_error": "On oxides and halides in our tests, it missed measured formation enthalpies by 0.07 eV per atom and volumes by 1% on average. Its competing phases and elements may have used any of our builds. Put on one zero, their energies agreed within 0.13 meV per atom in nine of ten, but about one magnetic run in fifty ended in another state."}, "notes": ["The hull is built from a list of measured and predicted phases of these elements, in the same method. Most of those were relaxed by a learned potential and then loosely by DFT, which in a few left the potential's cell as it was.", "In our tests the cohesive energies of 22 transition metals missed by 0.4 eV per atom on average, and a compound carries its elements' errors in proportion.", "A label such as S1 counts that element's sites, in the structure's order.", "The formation energy is relative to bcc Na, fcc Cu, orthorhombic S₈ and O₂ molecules.", "Our list of phases has no other structure of this formula, so none was compared.", "In our tests on oxides and fluorides of Cu or Ag that is beyond divalent, the gap in r²SCAN was typically 45 to 65% narrower than HSE06's, which may itself be too wide."], "structure": {"cell": {"a": 5.233, "b": 11.932, "c": 9.764, "beta": 113.7}, "sites": [["Na", "2a", 0, 0, 0], ["Cu", "2d", 0.5, 0, 0.5], ["S", "4e", 0.2758, 0.0393, 0.733], ["S", "4e", 0.372, 0.2265, 0.5823], ["O", "4e", 0.0398, 0.4959, 0.2611], ["O", "4e", 0.1997, 0.1801, 0.0115], ["O", "4e", 0.1849, 0.1623, 0.6602], ["O", "4e", 0.2856, 0.5308, 0.1064], ["O", "4e", 0.3606, 0.1446, 0.4616], ["O", "4e", 0.3552, 0.7429, 0.8059], ["O", "4e", 0.4593, 0.549, 0.6446]], "relaxed_in": "r²SCAN", "before_relaxation": {"source": "a guess, made by putting other elements into another crystal's structure, and relaxing or resizing it with learned potentials", "space_group": "P2_1/c", "cell": {"a": 5.352, "b": 11.917, "c": 9.833, "beta": 112.9}, "sites": [["Na", "2a", 0, 0, 0], ["Cu", "2d", 0.5, 0, 0.5], ["S", "4e", 0.2901, 0.0345, 0.7365], ["S", "4e", 0.3645, 0.2234, 0.579], ["O", "4e", 0.0655, 0.5009, 0.2704], ["O", "4e", 0.1913, 0.1838, 0.0133], ["O", "4e", 0.196, 0.1573, 0.6641], ["O", "4e", 0.2948, 0.5352, 0.1095], ["O", "4e", 0.3467, 0.142, 0.4576], ["O", "4e", 0.3658, 0.7408, 0.8174], ["O", "4e", 0.4494, 0.5452, 0.6464]]}}, "values": {"formation_energy_eV_per_atom": -1.295, "energy_above_hull_meV_per_atom": 16, "cohesive_energy_eV_per_atom": 4.12, "band_gap_eV": 1.2, "gap_is_direct": true, "least_direct_gap_eV": 1.2, "density_g_per_cm3": 2.61, "volume_Å3_per_atom": 13.95, "magnetic_order": "none", "dimensions_of_bonding": 3, "is_polar": false, "nearest_neighbours_Å": {"S–O": 1.42, "Cu–O": 1.85, "Na–O": 2.32}, "neighbours": {"Na": "6 O (2 at 2.32, 2 at 2.37 and 2 at 2.42 Å) [NaO₆ octahedron, angles 80 to 100°]", "Cu": "4 O at 1.85 Å [CuO₄ square]", "S1 and S2": "4 O at 1.42 to 1.65 Å", "O1, O2 and O7": "1 S at 1.43 Å and 1 Na at 2.32 to 2.42 Å", "O3": "2 S at 1.62 and 1.65 Å (120° apart)", "O4 and O5": "1 S at 1.51 Å and 1 Cu at 1.85 Å (S–O–Cu 124 to 125°)", "O6": "1 S at 1.42 Å"}, "lowest_mixture_of_other_formulas": [{"formula": "CuS2O7", "space_group": "P-1", "share_of_atoms": 0.5, "formation_energy_eV_per_atom": -1.213, "structure_is_by_analogy": true}, {"formula": "Na2S2O7", "space_group": "P-1", "share_of_atoms": 0.275, "formation_energy_eV_per_atom": -1.748, "structure_is_from": "the Materials Project"}, {"formula": "SO3", "space_group": "P2_1/c", "share_of_atoms": 0.2, "formation_energy_eV_per_atom": -1.117, "structure_is_from": "the Materials Project"}, {"formula": "O2", "space_group": "C2/m", "share_of_atoms": 0.025, "formation_energy_eV_per_atom": -0.028, "structure_is_from": "the Materials Project"}], "energy_above_that_mixture_meV_per_atom": 16}, "notes_on_the_results": {"notes": ["DFT reaches this structure both by itself and after a learned potential has taken the relaxation's first steps. No distortion of lower symmetry was looked for, except any that an order of spins or orbitals brings, so the crystal may be unstable against one.", "Through its 6 O, Na shares corners with 6 S. Through its 4 O, Cu shares corners with 4 S. Through its 4 O, S1 shares corners with 2 Na, 1 Cu and 1 S (S–O–S 120°). Through its 4 O, S2 shares corners with 1 Na, 1 Cu and 1 S (S–O–S 120°).", "The relaxed crystal is itself among the listed phases, one built by analogy with a form of NaAuS₄O₁₄.", "No moments survive from a start with parallel spins.", "The band gap is direct, at a point near k = (0.48, 0.01, −0.22). The conduction bands are as low at the zone-boundary point k = (0.5, 0, 0), to within 0.01 eV. Here k is in the reciprocal axes of the conventional cell."]}, "run_times": {"relaxation_and_ground_state": ["The learned potential PET-MAD, first guess at the structure, which DFT may not use (40 atoms): 13 s on 4 vCPUs (Intel Xeon).", "r²SCAN single point, 3 runs (40 atoms): from 15 s (20 k-points, spin-polarised) to 21 s (24 k-points, spin-polarised) on 16 vCPUs (Intel Xeon), summing to 51 s.", "r²SCAN relaxation, 2 runs (40 atoms, 9 steps): 17 s (12 k-points) and 30 s (36 k-points) on 16 vCPUs (Intel Xeon).", "r²SCAN single point with band energies, 3 runs (40 atoms, 20 k-points): from 15 s (bands at 17 k-points) to 43 s (bands at 73 k-points) on 16 vCPUs (Intel Xeon), summing to 86 s.", "Together these used 50 vCPU-minutes."]}}